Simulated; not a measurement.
{"formula": "CuRuBr6", "space_group": "C2/m", "property": "band gap", "method": {"name": "HSE06, without phonons or spin–orbit coupling", "program": "dft", "known_error": "In our tests on 44 magnetic insulators of 3d metals, HSE06 missed the measured gap, mostly an edge of absorption, by 0.7 eV on average, and was usually too wide."}, "notes": ["Whether the gap is direct is judged in the zone of the magnetic cell, which is 4 times as large as the crystal's primitive cell and folds its bands.", "The remaining notes are on the crystal's structure and ground state.", "r²SCAN binds monovalent Cu in halides too weakly against divalent Cu and the metal, by 0.3 to 0.5 eV for each Cu atom in our tests against measurement. So it makes the real CuCl, CuBr and CuI unstable, and halides with less Cu too stable.", "r²SCAN+rVV10 can choose the wrong magnetic order, or give one to a crystal that really has none."], "caution": "The crystal's structure or ground state is in some doubt; see the notes after the results.", "values": {"band_gap_eV": 1.44, "gap_type": "direct", "least_direct_gap_eV": 1.44}, "structure": {"cell": {"a": 6.542, "b": 10.814, "c": 7.188, "beta": 123.1}, "sites": [["Cu", "2a", 0, 0, 0], ["Ru", "2c", 0, 0, 0.5], ["Br", "4i", 0.4417, 0, 0.7205], ["Br", "8j", 0.0026, 0.156, 0.2422]], "relaxed_in": "r²SCAN+rVV10", "starting_structure": "a calculated one from the Alexandria database"}, "ground_state": {"method": "r²SCAN+rVV10", "program": "dft", "energy_above_hull_meV_per_atom": 3, "band_gap_eV": 0.68, "magnetic_order": "antiferromagnetic"}, "notes_on_the_results": {"notes": ["The remaining notes are on the crystal's structure and ground state.", "The ground state leaves out spin–orbit coupling, which is strong on Ru, and can change or remove the moments, and with them the order and any gap."]}, "run_times": {"this_property": ["HSE06 single point with band energies (32 atoms, 12 k-points, bands at 8 k-points, spin-polarised): 1.8 min on 32 vCPUs (Intel Xeon)."]}}